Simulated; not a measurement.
{"formula": "Mg3FeAl9Si5", "space_group": "P-62m", "property": "phonon spectrum", "method": {"name": "harmonic phonons by finite displacements in r²SCAN", "program": "The DFT code for the forces and phonopy 4.13 for the interpolation, with our own scripts for the force constants and sums", "known_error": "In our tests on crystals that r²SCAN makes metals without moments, the entropy at 298 K was typically 2% from the measured one and at worst 13% too low (13 crystals), the highest optical frequency at Γ, without any longitudinal shift, typically 4% and at worst 14% (14), and the zone's boundary wasn't tested."}, "notes": ["The force constants are from frozen waves at 4 distinct wavevectors, on a superlattice that is at least 13 Å across.", "The electrons are smeared by 0.15 eV, which weakens any anomaly that comes from the Fermi surface.", "The sums over the modes are given whether or not the crystal survives to each temperature, and leave out anharmonicity, thermal expansion and the electrons' part.", "The k-points can move a metal's low modes far: in our tests a denser mesh raised one by half in one metal, and made a large imaginary one real in another.", "An instability that the Fermi surface causes between the calculated wavevectors could be missed, as could a weak one to a uniform strain.", "The Debye temperature is that of a Debye spectrum with the same mean frequency, and can lie far from the usual one, which rests on the sound waves.", "The dispersion's lines are in the reciprocal axes of the conventional cell, and run from Γ up to the wave that doubles the primitive cell. A point with * is interpolated, which is least sure for the lowest branches, and can make a real mode imaginary.", "The remaining notes are on the crystal's structure and ground state.", "r²SCAN puts the magnetic metals Cr, Fe and Co too low in energy beside many of their compounds, so one that has been made can seem unstable, most of all where that element is among its competing phases."], "structure": {"cell": {"a": 6.588, "c": 7.839}, "sites": [["Mg", "3f", 0.4173, 0, 0], ["Fe", "1b", 0, 0, 0.5], ["Al", "3g", 0.3751, 0, 0.5], ["Al", "6i", 0.7507, 0, 0.2784], ["Si", "1a", 0, 0, 0], ["Si", "4h", "1/3", "2/3", 0.2614]], "relaxed_in": "r²SCAN", "starting_structure": "a measured one from the Crystallography Open Database"}, "values": {"has_imaginary_modes": false, "highest_frequency_cm-1": 416, "optical_frequencies_at_gamma_cm-1": [67, 67, 115, 128, 128, 143, 143, 148, 156, 164, 164, 174, 179, 182, 182, 195, 195, 210, 210, 213, 232, 232, 234, 236, 236, 248, 252, 261, 261, 261, 269, 269, 278, 279, 281, 283, 283, 293, 312, 322, 322, 360, 360, 368, 368, 380, 385, 385, 389, 389, 392], "frequencies_at_zone_boundary_cm-1": {"A": [61, 61, 74, 74, 101, 101, 129, 132, 145, 145, 153, 158, 172, 172, 176, 176, 180, 180, 189, 189, 219, 219, 221, 227, 231, 231, 235, 235, 236, 246, 260, 260, 269, 274, 274, 276, 276, 279, 284, 294, 302, 305, 322, 322, 361, 361, 362, 362, 369, 385, 385, 387, 387, 389], "M": [87, 88, 91, 102, 106, 106, 116, 121, 138, 147, 148, 150, 159, 163, 178, 181, 186, 187, 191, 192, 196, 209, 210, 215, 232, 237, 241, 241, 244, 246, 252, 256, 257, 261, 265, 268, 271, 275, 278, 298, 314, 323, 325, 349, 353, 360, 361, 369, 369, 375, 378, 382, 404, 413], "L": [89, 100, 103, 110, 115, 118, 132, 135, 140, 149, 149, 152, 160, 164, 172, 175, 189, 191, 191, 194, 196, 210, 218, 226, 226, 230, 237, 242, 246, 249, 250, 253, 255, 260, 263, 265, 269, 271, 279, 289, 313, 324, 334, 350, 354, 358, 362, 362, 371, 374, 380, 381, 404, 412]}, "dispersion_cm-1": {"(ζ, 0, 0)": {"ζ = 0": [0, 0, 0, 67, 67, 115, 128, 128, 143, 143, 148, 156, 164, 164, 174, 179, 182, 182, 195, 195, 210, 210, 213, 232, 232, 234, 236, 236, 248, 252, 261, 261, 261, 269, 269, 278, 279, 281, 283, 283, 293, 312, 322, 322, 360, 360, 368, 368, 380, 385, 385, 389, 389, 392], "ζ = 1/4*": [49, 65, 75, 80, 106, 113, 124, 131, 132, 142, 142, 152, 158, 162, 174, 181, 182, 183, 194, 199, 202, 206, 217, 220, 227, 236, 240, 243, 244, 247, 250, 260, 264, 266, 267, 272, 276, 279, 284, 286, 304, 318, 324, 342, 355, 356, 363, 369, 376, 378, 384, 384, 398, 401], "ζ = 1/2": [87, 88, 91, 102, 106, 106, 116, 121, 138, 147, 148, 150, 159, 163, 178, 181, 186, 187, 191, 192, 196, 209, 210, 215, 232, 237, 241, 241, 244, 246, 252, 256, 257, 261, 265, 268, 271, 275, 278, 298, 314, 323, 325, 349, 353, 360, 361, 369, 369, 375, 378, 382, 404, 413]}, "(ζ, ζ, 0)": {"ζ = 0": [0, 0, 0, 67, 67, 115, 128, 128, 143, 143, 148, 156, 164, 164, 174, 179, 182, 182, 195, 195, 210, 210, 213, 232, 232, 234, 236, 236, 248, 252, 261, 261, 261, 269, 269, 278, 279, 281, 283, 283, 293, 312, 322, 322, 360, 360, 368, 368, 380, 385, 385, 389, 389, 392], "ζ = 1/3*": [91, 92, 92, 100, 110, 110, 112, 112, 143, 143, 148, 148, 151, 169, 175, 175, 181, 181, 191, 191, 214, 214, 223, 232, 232, 233, 233, 243, 243, 249, 256, 256, 257, 257, 257, 270, 270, 275, 286, 286, 319, 330, 330, 335, 350, 354, 354, 359, 377, 377, 383, 383, 406, 416], "ζ = 1/2": [87, 88, 91, 102, 106, 106, 116, 121, 138, 147, 148, 150, 159, 163, 178, 181, 186, 187, 191, 192, 196, 209, 210, 215, 232, 237, 241, 241, 244, 246, 252, 256, 257, 261, 265, 268, 271, 275, 278, 298, 314, 323, 325, 349, 353, 360, 361, 369, 369, 375, 378, 382, 404, 413]}, "(0, 0, ζ)": {"ζ = 0": [0, 0, 0, 67, 67, 115, 128, 128, 143, 143, 148, 156, 164, 164, 174, 179, 182, 182, 195, 195, 210, 210, 213, 232, 232, 234, 236, 236, 248, 252, 261, 261, 261, 269, 269, 278, 279, 281, 283, 283, 293, 312, 322, 322, 360, 360, 368, 368, 380, 385, 385, 389, 389, 392], "ζ = 1/4*": [40, 40, 70, 70, 78, 115, 115, 122, 145, 145, 157, 160, 169, 169, 175, 180, 180, 191, 191, 195, 199, 215, 215, 221, 231, 231, 236, 236, 243, 260, 260, 260, 268, 271, 271, 275, 280, 280, 282, 286, 298, 308, 322, 322, 360, 360, 366, 366, 375, 385, 385, 388, 388, 391], "ζ = 1/2": [61, 61, 74, 74, 101, 101, 129, 132, 145, 145, 153, 158, 172, 172, 176, 176, 180, 180, 189, 189, 219, 219, 221, 227, 231, 231, 235, 235, 236, 246, 260, 260, 269, 274, 274, 276, 276, 279, 284, 294, 302, 305, 322, 322, 361, 361, 362, 362, 369, 385, 385, 387, 387, 389]}}, "density_of_states": {"bin_width_cm-1": 25, "percent_of_modes": [0, 0, 1, 5, 7, 6, 8, 10, 7, 12, 13, 5, 4, 3, 9, 7, 3]}, "mean_frequency_cm-1": 238, "mean_frequency_by_element_cm-1": {"Mg": 188, "Fe": 281, "Al": 242, "Si": 253}, "debye_temperature_of_the_mean_frequency_K": 457, "widest_gap_cm-1": 0, "zero_point_energy_meV_per_atom": 44.3, "vibrational_free_energy_meV_per_atom": {"50 K": 44, "100 K": 42, "200 K": 30, "298 K": 9, "600 K": -98, "1000 K": -298}, "vibrational_entropy_J_per_K_mol_atoms": {"50 K": 1.3, "100 K": 6.0, "200 K": 16.8, "298 K": 25.1, "600 K": 41.4, "1000 K": 53.9}, "isochoric_heat_capacity_J_per_K_mol_atoms": {"50 K": 3.4, "100 K": 11.1, "200 K": 19.3, "298 K": 22.1, "600 K": 24.2, "1000 K": 24.7}, "isochoric_specific_heat_at_298_K_J_per_g_K": 0.777, "mean_on_site_force_constant_N_per_m": {"Mg": 55, "Fe": 285, "Al": 109, "Si": 118}, "rms_displacement_along_one_axis_at_298_K_Å": {"Mg": 0.108, "Fe": 0.061, "Al": 0.1, "Si": 0.085}, "rms_displacement_along_one_axis_at_0_K_Å": {"Mg": 0.064, "Fe": 0.036, "Al": 0.057, "Si": 0.053}, "rms_displacement_by_axis_at_298_K_Å": {"Mg": {"c": 0.102, "perpendicular to c": 0.111}, "Fe": {"c": 0.062, "perpendicular to c": 0.06}, "Al": {"c": 0.104, "perpendicular to c": 0.099}, "Si": {"c": 0.093, "perpendicular to c": 0.081}}}, "ground_state": {"method": "r²SCAN", "program": "dft", "energy_above_hull_meV_per_atom": 32, "magnetic_order": "none"}, "notes_on_the_results": {"notes": ["The zone's boundary is listed only where a wave doubles the cell. The softest mode there has 68% of its kinetic energy on Al, 18% on Si and 14% on Fe, and moves the atoms mostly perpendicular to c. Al moves furthest.", "The spectrum has no gap wider than 6 cm⁻¹."]}, "run_times": {"this_property": ["r²SCAN single point, 52 runs: from 20 s (18 atoms, 8×8×8 k-mesh) to 2.5 min (36 atoms, 256 k-points) on 16 vCPUs (AMD EPYC), summing to 88 min.", "phonopy, phonon spectrum and thermal properties from given force constants (18 atoms): 3 s on 4 vCPUs (Intel Xeon).", "phonopy, phonon density of states from given force constants (18 atoms): 3 s on 4 vCPUs (Intel Xeon).", "phonopy, phonon dispersion from given force constants (18 atoms): 2 s on 4 vCPUs (Intel Xeon).", "Together these used 24 vCPU-hours."]}}